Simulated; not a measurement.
{"formula": "Al4CON2", "space_group": "I-42m", "property": "Raman spectrum", "method": {"name": "harmonic modes at Γ, from force constants, Born charges and Raman tensors by perturbation theory in r²SCAN, with Placzek's formula for a powder's areas at 532 nm and 300 K, off resonance", "program": "The DFT code, with our own scripts for the modes, their symmetries and their areas", "known_error": "In our tests on 40 insulators, half of 110 measured Raman lines were met within 1.4%, and nine in ten within 7%; the line of largest area was the one that is measured strongest in 8 of 10 crystals (whose spectra we took from memory), and no efficiency was set against a measured one."}, "notes": ["Strongest means of largest area. Widths aren't calculated, and a narrow line may stand taller.", "Only a few kinds of bond are examined in naming a mode's motion, so it may also stretch others.", "Stability away from Γ wasn't calculated.", "The remaining notes are on the crystal's structure and ground state.", "The gap in r²SCAN is typically 20 to 30% too narrow, by our tests."], "values": {"lines_allowed_by_symmetry": 14, "strongest_line_cm-1": 478, "strongest_line_percent_of_area": 57, "strongest_line_efficiency_1e-9_per_cm_per_sr": 180, "total_efficiency_1e-9_per_cm_per_sr": 320, "lines": [{"frequency_cm-1": 316, "symmetry": "E", "area_percent_of_strongest": "<1", "kinetic_energy_and_motion": "Al 89%"}, {"frequency_cm-1": 347, "symmetry": "E", "area_percent_of_strongest": "<1", "kinetic_energy_and_motion": "Al 84%"}, {"frequency_cm-1": 393, "symmetry": "B2", "area_percent_of_strongest": 1, "kinetic_energy_and_motion": "Al 91%"}, {"frequency_cm-1": 404, "symmetry": "B1", "area_percent_of_strongest": 27, "kinetic_energy_and_motion": "Al 83%, N 17%"}, {"frequency_cm-1": 449, "symmetry": "B2", "area_percent_of_strongest": 2, "kinetic_energy_and_motion": "O 87%"}, {"frequency_cm-1": 477, "symmetry": "E", "area_percent_of_strongest": 1, "kinetic_energy_and_motion": "O 86%"}, {"frequency_cm-1": 478, "symmetry": "A1", "area_percent_of_strongest": 100, "kinetic_energy_and_motion": "Al 100%"}, {"frequency_cm-1": 589, "symmetry": "A1", "area_percent_of_strongest": 17, "kinetic_energy_and_motion": "Al 100%"}, {"frequency_cm-1": 647, "symmetry": "E", "area_percent_of_strongest": 12, "kinetic_energy_and_motion": "N 74%, Al 26%; stretches Al–N"}, {"frequency_cm-1": 655, "symmetry": "B1", "area_percent_of_strongest": 2, "kinetic_energy_and_motion": "N 83%, Al 17%; stretches Al–N"}, {"frequency_cm-1": 673, "symmetry": "E", "area_percent_of_strongest": 1, "kinetic_energy_and_motion": "N 91%; stretches Al–N"}, {"frequency_cm-1": 680, "symmetry": "B2", "area_percent_of_strongest": 3, "kinetic_energy_and_motion": "N 79%, Al 19%; stretches Al–N"}, {"frequency_cm-1": 797, "symmetry": "E", "area_percent_of_strongest": 5, "kinetic_energy_and_motion": "C 75%, Al 19%; stretches Al–C"}, {"frequency_cm-1": 838, "symmetry": "B2", "area_percent_of_strongest": 1, "kinetic_energy_and_motion": "C 83%; stretches Al–C"}], "optical_modes_by_where_symmetry_allows_them": {"Raman": "2A1 + 2B1", "Raman and infrared": "4B2 + 6E", "neither Raman nor infrared": "A2"}, "mean_electronic_permittivity": 4.62}, "structure": {"cell": {"a": 4.391, "c": 8.96}, "sites": [["Al", "8i", 0.2441, 0.2441, 0.1277], ["C", "2a", 0, 0, 0], ["O", "2b", 0, 0, 0.5], ["N", "4d", 0, 0.5, 0.25]], "relaxed_in": "r²SCAN", "starting_structure": "a calculated one from the Alexandria database"}, "ground_state": {"method": "r²SCAN", "program": "dft", "energy_above_hull_meV_per_atom": 72, "magnetic_order": "none"}, "notes_on_the_results": {"notes": ["In the vibration at 478 cm⁻¹, with the largest move of an atom taken as 0.1 Å, the first-order changes of length include +0.06 Å for Al–C (1.90 Å long) and −0.09 Å for Al–O (1.96 Å long).", "Polar modes are given at their transverse frequencies, with only the Raman area that is scattered within about 15 cm⁻¹ of those. Their longitudinal and oblique waves scatter at other frequencies, up to 945 cm⁻¹, and are left out of the lines, the total and the shares."]}, "run_times": {"this_property": ["r²SCAN DFPT Γ-point phonons, permittivity and Born charges with their ground state (8 atoms, 128 k-points, further k-points of its own for the field's response): 17 s on 4 vCPUs (AMD EPYC).", "r²SCAN DFPT Raman tensors and χ⁽²⁾ with their ground state (8 atoms, 4×4×4 k-mesh, 7×7×7 k-mesh for the density and further k-points of its own for the field's response): 23 s on 16 vCPUs (AMD EPYC).", "Together these used 7.3 vCPU-minutes."]}}